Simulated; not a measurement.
{"material": "I4/mcm Mo₅Si₃(101) on P-6m2 MoC(11-20)", "family": "joints between two conductors", "design": {"substrate": "MoC", "film": "Mo5Si3", "fit": 1}, "method": "One abrupt interface between two stoichiometric slabs in vacuum, at 0 K, with the film strained to the substrate. Indices are on the axes of each space group's standard setting. Each crystal was relaxed beforehand in r²SCAN+rVV10 in VASP. The learned potential PET-MAD ranked its faces and endings, and with D3 chose the arrangement, and but for magnetic metals and some other magnets set the film's thinning and inner displacements and each slab's far face, which DFT holds as they are. r²SCAN+rVV10 in our DFT code (PAW, 480 eV, dipole correction) relaxed up to 6 Å on each side of the interface, and the same atoms of each slab alone, for up to three pairs of endings. The values are those of the pair with the highest work of separation less the cost of its two cuts, which is the potential's less what the bare slabs gain in DFT.", "check_against_measurements": {"summary": "The works were compared with published values for 30 pairs. The 6 pairs of solid elements, whose values rest on estimated surface energies, were 0.27 J/m² off (root mean square), but the 24 of a metal on a carbide, nitride or boride, mostly measured as liquid drops and then raised by 28% (the median by which the solid metals' calculated surface energies exceed their liquids' measured surface tensions), were 1.3 J/m² too high on average, and their differences hardly beat predicting none (1.15 against 1.26 J/m²). The work functions of 41 faces, nearly all of elements, were 0.31 eV off, and 0.11 eV too low on average. Works between other compounds, and the distance, are unchecked. About a fifth of the library was added after this comparison: most of its magnets, ordered alloys and semimetals, every crystal of over 24 atoms, and those with Pr, Nd or a noble gas.", "properties": {"work of separation": {"bar": "missed, with an error in a change of 1.18 J/m², against a bar of 0.45 and 1.44 for predicting no change", "least_change_taken_as_resolved": "1.45 J/m²"}, "contact potential": {"bar": "missed, with an error in a change of 0.41 eV, against a bar of 0.30 and 0.82 for predicting no change", "least_change_taken_as_resolved": "0.45 eV"}}}, "warnings": ["Nothing tests how far the two crystals would react in time, or whether this interface could be grown. Other faces, endings or oxygen contents can give very different values."], "substrate": {"formula": "MoC", "space_group": "P-6m2", "lattice_lengths_A": [2.909, 2.909, 2.82], "face": "(11-20)", "cells_in_the_ending": 1, "outer_planes_before_relaxing": "MoC, MoC at 1.5 Å, MoC at 2.9 Å", "on_the_relaxed_bare_face": "each element's outermost atom lies at a depth of 0.0 Å for Mo and 0.1 Å for C", "bare_work_function_eV": 4.28}, "film": {"formula": "Mo5Si3", "space_group": "I4/mcm", "lattice_lengths_A": [9.634, 9.634, 4.892], "face": "(101)", "cells_in_the_ending": 1, "outer_planes_before_relaxing": "Mo, MoSi at 0.5 Å, Mo₂Si at 0.8 Å, Si at 1.1 Å", "on_the_relaxed_bare_face": "each element's outermost atom lies at a depth of 0.0 Å for Si and 0.1 Å for Mo", "note": "The lattice lengths are the unstrained crystal's, and the bare levels the strained film's.", "bare_work_function_eV": 4.44}, "fit": "1 cell of Mo₅Si₃(101) on 4 of MoC(11-20), with [11-1] along [1-102], in 56.8 Å² and 112 atoms; the film is strained by +4.6% and +4.4% in the plane and −3.0% along its normal", "values": {"work_of_separation_J_per_m2": 4.86, "shortest_distance_across_A": 2.08, "contact_potential_eV": 0.16}, "standard_errors": {"work_of_separation_J_per_m2": 0.04, "contact_potential_eV": 0.09, "shortest_distance_across_A": 0.06}, "definitions": {"work_of_separation_J_per_m2": "The energy to part the interface into two relaxed slabs, with the film still strained.", "shortest_distance_across_A": "The shortest distance between an atom of the substrate and one of the film.", "contact_potential_eV": "The film's work function less the substrate's, on the bare faces that join.", "standard_errors": "Rough allowances for tied endings, a field in a slab, charge in r²SCAN's bands or a semimetal's gap on the k-mesh. They aren't statistical, and leave out the method's own error."}, "search": ["the learned potential PET-MAD, with D3's dispersion, relaxed 48 placings of 3 pairs of endings, and has a work of separation of 4.97 J/m² for this one", "MoC ends, before relaxing and in one cell of its face, in MoC, MoC at 1.5 Å, MoC at 2.9 Å", "Mo₅Si₃ ends, before relaxing and in one cell of its face, in Mo, MoSi at 0.5 Å, Mo₂Si at 0.8 Å, Si at 1.1 Å"], "other_endings": ["in the same DFT with Mo₅Si₃ ending in Mo, Mo at 0.7 Å, MoSi at 1.2 Å, Mo₂Si at 1.5 Å, which ranks 0.01 J/m² behind: contact potential +0.03 eV and work of separation 4.95 J/m², with a bare work function of 4.31 eV for Mo₅Si₃ and Mo–C nearest across (its joined cell's furthest atom, of C, moved 0.39 Å)", "in the same DFT with Mo₅Si₃ ending in MoSi, Mo₂Si at 0.4 Å, Si at 0.7 Å, Mo at 1.1 Å, which ranks 0.03 J/m² behind: contact potential −0.02 eV and work of separation 4.94 J/m², with a bare work function of 4.26 eV for Mo₅Si₃ and Si–C nearest across (its joined cell's furthest atom, of Si, moved 0.60 Å)", "another pair of endings ties with the first, in this ranking or in the potential's alone, so its values could have come first"], "bonding": "shortest distance across 2.08 Å (Mo–C, the film's atom first); contacts within 1.17 times their covalent radii and 0.7 Å of both atoms' shortest: Mo–C 12.3 per nm² at 2.08–2.39 Å, Si–Mo 10.6 per nm² at 2.39–2.85 Å, Mo–Mo 10.6 per nm² at 2.56–3.28 Å", "structure": {"cell_A": [[5.639, 5.038, 0.0], [-5.639, 5.038, 0.0], [0.0, 0.0, 35.84]], "symbols": "Mo C Mo C Mo C Mo C Mo C Mo C Mo C Mo C Mo C Mo C Mo C Mo C Mo C Mo C Mo C Mo C Mo C Mo C Mo C Mo C Mo C Mo C Mo C Mo C Mo C Mo C Mo C Mo C Mo C Mo C Mo C Mo C Mo Si Mo Mo Si Mo Si Mo Mo Si Mo Mo Si Mo Si Mo Mo Si Mo Mo Si Mo Si Mo Mo Si Mo Mo Si Mo Si Mo Mo Si Mo Mo Si Mo Si Mo Mo Si Mo Mo Si Mo Si Mo", "substrate_atoms": 64, "positions_from_the_learned_potential_A": [[-2.82, 7.49, 6.64], [-1.41, 6.05, 6.75], [2.82, 5.06, 7.98], [-1.41, 8.43, 7.99], [2.82, 2.52, 9.45], [-1.41, 5.87, 9.45], [2.82, 5.04, 10.89], [-1.41, 8.4, 10.9], [2.82, 2.52, 12.36], [-1.41, 5.88, 12.34], [2.83, 5.04, 13.79], [-1.41, 8.39, 13.79], [2.82, 2.52, 15.27], [-1.39, 5.88, 15.21], [-2.84, 5.03, 16.53], [-1.43, 8.46, 16.56], [-0.0, 2.45, 6.64], [-4.23, 6.05, 6.75], [0.0, 5.06, 7.98], [1.41, 3.39, 7.99], [-0.0, 2.52, 9.45], [-4.23, 5.87, 9.45], [0.0, 5.04, 10.89], [1.41, 3.36, 10.9], [0.0, 2.52, 12.37], [-4.24, 5.88, 12.35], [0.01, 5.03, 13.79], [1.4, 3.35, 13.82], [-0.0, 2.52, 15.33], [-4.3, 5.89, 15.27], [0.0, 10.04, 16.76], [1.45, 3.36, 16.81], [-0.0, 7.49, 6.64], [1.41, 6.05, 6.75], [0.0, 0.02, 7.98], [1.41, 8.43, 7.99], [-0.0, 7.56, 9.45], [1.41, 5.87, 9.45], [0.0, 0.0, 10.89], [1.41, 8.4, 10.9], [0.0, 7.56, 12.36], [1.41, 5.88, 12.34], [-0.0, 0.0, 13.81], [1.41, 8.39, 13.8], [0.01, 7.56, 15.25], [1.42, 5.91, 15.21], [0.06, 5.01, 16.62], [1.43, 8.42, 16.62], [2.82, 7.49, 6.64], [4.23, 6.05, 6.75], [-2.82, 5.06, 7.98], [-1.41, 3.39, 7.99], [-2.82, 2.52, 9.45], [4.23, 5.87, 9.45], [-2.82, 5.04, 10.89], [-1.41, 3.36, 10.9], [-2.82, 2.52, 12.36], [4.23, 5.88, 12.35], [-2.82, 5.04, 13.77], [-1.4, 3.35, 13.82], [-2.81, 2.53, 15.28], [4.26, 5.88, 15.29], [2.8, 5.02, 16.59], [-1.43, 3.42, 16.87], [1.82, 4.37, 29.17], [-3.13, 3.91, 29.19], [-2.67, 6.55, 28.93], [0.68, 7.13, 29.04], [0.44, 2.17, 29.2], [3.5, 6.52, 28.72], [4.25, 3.86, 28.9], [-0.78, 4.39, 28.28], [-5.03, 4.97, 27.77], [1.31, 5.57, 27.1], [1.92, 2.89, 27.05], [-0.67, 7.23, 27.04], [-0.61, 2.19, 26.93], [2.35, 7.96, 26.76], [-2.77, 5.48, 26.59], [3.7, 4.98, 26.34], [-0.62, 4.45, 25.55], [0.2, 8.93, 25.21], [0.74, 1.38, 24.93], [-1.86, 7.24, 24.84], [-1.84, 2.15, 24.82], [1.15, 6.45, 24.73], [1.7, 3.89, 24.5], [-3.15, 4.46, 24.11], [3.87, 4.95, 23.45], [-0.98, 5.52, 23.05], [-0.41, 2.91, 22.91], [-3.05, 7.22, 22.7], [2.55, 7.28, 22.73], [0.01, 8.04, 22.67], [0.51, 0.47, 22.33], [1.35, 4.99, 22.05], [-3.0, 4.42, 21.21], [3.39, 3.9, 20.86], [4.0, 6.46, 20.87], [1.36, 2.2, 20.57], [1.42, 7.25, 20.53], [-1.08, 6.63, 20.67], [-0.54, 3.85, 20.6], [0.05, 9.37, 19.89], [1.45, 5.02, 19.28], [-3.86, 5.66, 18.69], [-3.03, 2.81, 18.29], [0.03, 2.65, 18.28], [0.08, 7.13, 18.27], [3.15, 2.84, 18.27], [3.94, 5.64, 18.59], [-1.43, 5.0, 18.7]], "relaxed_positions_A": [[-2.82, 7.49, 6.64], [-1.41, 6.05, 6.75], [2.82, 5.06, 7.98], [-1.41, 8.43, 7.99], [2.82, 2.52, 9.45], [-1.41, 5.87, 9.45], [2.82, 5.04, 10.89], [-1.41, 8.4, 10.9], [2.82, 2.52, 12.35], [-1.41, 5.88, 12.33], [2.82, 5.04, 13.78], [-1.4, 8.4, 13.8], [2.82, 2.52, 15.26], [-1.39, 5.88, 15.2], [-2.83, 5.04, 16.53], [-1.44, 8.45, 16.57], [-0.0, 2.45, 6.64], [-4.23, 6.05, 6.75], [0.0, 5.06, 7.98], [1.41, 3.39, 7.99], [-0.0, 2.52, 9.45], [-4.23, 5.87, 9.45], [0.0, 5.04, 10.89], [1.41, 3.36, 10.9], [-0.0, 2.52, 12.36], [-4.23, 5.88, 12.34], [0.0, 5.03, 13.77], [1.41, 3.35, 13.82], [0.0, 2.51, 15.33], [-4.3, 5.89, 15.26], [-0.01, 10.06, 16.75], [1.45, 3.36, 16.79], [-0.0, 7.49, 6.64], [1.41, 6.05, 6.75], [0.0, 0.02, 7.98], [1.41, 8.43, 7.99], [-0.0, 7.56, 9.45], [1.41, 5.87, 9.45], [0.0, 0.0, 10.89], [1.41, 8.4, 10.9], [-0.0, 7.56, 12.35], [1.41, 5.88, 12.33], [-0.01, 0.01, 13.81], [1.41, 8.4, 13.8], [0.0, 7.55, 15.24], [1.42, 5.9, 15.2], [0.04, 5.01, 16.61], [1.42, 8.39, 16.67], [2.82, 7.49, 6.64], [4.23, 6.05, 6.75], [-2.82, 5.06, 7.98], [-1.41, 3.39, 7.99], [-2.82, 2.52, 9.45], [4.23, 5.87, 9.45], [-2.82, 5.04, 10.89], [-1.41, 3.36, 10.9], [-2.82, 2.52, 12.35], [4.23, 5.88, 12.34], [-2.82, 5.03, 13.76], [-1.41, 3.35, 13.82], [-2.82, 2.53, 15.29], [4.26, 5.88, 15.29], [2.79, 5.02, 16.59], [-1.43, 3.43, 16.86], [1.83, 4.48, 29.19], [-3.11, 4.01, 29.2], [-2.66, 6.66, 28.94], [0.7, 7.23, 29.05], [0.46, 2.27, 29.22], [3.52, 6.63, 28.74], [4.26, 3.96, 28.92], [-0.76, 4.49, 28.3], [-5.02, 5.08, 27.79], [1.32, 5.67, 27.12], [1.94, 2.99, 27.07], [-0.65, 7.33, 27.06], [-0.6, 2.29, 26.95], [2.36, 8.06, 26.78], [-2.76, 5.58, 26.61], [3.72, 5.09, 26.36], [-0.6, 4.55, 25.57], [0.22, 9.03, 25.23], [0.76, 1.48, 24.95], [-1.85, 7.34, 24.86], [-1.82, 2.26, 24.84], [1.17, 6.55, 24.75], [1.71, 3.99, 24.52], [-3.14, 4.57, 24.12], [3.89, 5.05, 23.47], [-0.96, 5.63, 23.07], [-0.43, 3.04, 22.92], [-3.02, 7.32, 22.7], [2.57, 7.38, 22.74], [0.04, 8.15, 22.67], [0.56, 0.59, 22.38], [1.37, 5.09, 22.11], [-2.94, 4.54, 21.16], [3.35, 4.01, 20.84], [4.01, 6.54, 20.88], [1.37, 2.27, 20.57], [1.41, 7.36, 20.54], [-1.08, 6.75, 20.64], [-0.46, 3.95, 20.62], [0.05, 9.53, 19.99], [1.47, 5.15, 19.29], [-3.84, 5.7, 18.69], [-3.01, 2.84, 18.33], [0.03, 2.66, 18.32], [0.08, 7.18, 18.07], [3.14, 2.91, 18.29], [3.94, 5.69, 18.58], [-1.44, 4.96, 18.69]], "largest_force_eV_per_A": 0.06}, "run_times": ["structure search with the learned potential PET-MAD and D3 (112 atoms): 280 s on 16 vCPUs (AMD EPYC).", "r²SCAN+rVV10 relaxation of a slab in our DFT code, 7 runs (48 to 112 atoms): 30 to 449 s each on 16 vCPUs (AMD EPYC, Intel Xeon).", "r²SCAN+rVV10 single point of a slab in our DFT code, 7 runs (48 to 112 atoms): 32 to 366 s each on 16 vCPUs (AMD EPYC, Intel Xeon)."]}